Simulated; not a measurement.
{"formula": "Cr2O3", "space_group": "R-3c", "property": "the electronic and static permittivities, Born charges and optical vibrations at Γ", "method": {"name": "the dielectric response, starting from the crystal as relaxed in PBEsol", "program": "our DFT code", "run_in": "PBEsol", "as_run": ["Our DFT code calculated the response to a field and the vibrations at Γ by perturbation theory in PBEsol, for the relaxed crystal, in its magnetic order."], "by_quantity": ["birefringence: PBEsol, of the electrons alone, at long wavelengths; in size", "refractive index: PBEsol, of the electrons alone, at long wavelengths"], "in_general": "Perturbation theory gives the electronic permittivity and, except in most magnets, the Born charges. Where it can't take the ground state's functional, another stands in. Harmonic vibrations give the ions' part. Against measurements, r²SCAN's electronic permittivity was typically 5% off (HSE06's 2%), at worst 31% high or 66% low, and the top frequency 3%. Across 120 crystals, r²SCAN's static permittivity was typically 4% off below 20, and 21% above. Our DFT code gives the electrons' response and force constants. A repeat uses VASP. Our own scripts take slopes where runs give only forces or Berry phases, impose symmetry and sum rules, find the modes, and apply Gonze and Lee's formulas.", "caveats": ["In our tests r²SCAN's ε∞ was 7% above measurement in GaAs, but 29% in Cu₂O, whose band edge has d states."]}, "notes": ["Our DFT code calculated the response to a field and the vibrations at Γ by perturbation theory in PBEsol, for the relaxed crystal, in its magnetic order."], "caution": "Some of these results are doubtful; see the notes after them.", "structure": {"cell": {"a": 4.842, "c": 13.73}, "sites": [["Cr", "12c", 0, 0, 0.1563], ["O", "18e", 0.3153, 0, 0.25]], "relaxed_in": "PBEsol", "starting_structure": "a measured one from the Crystallography Open Database"}, "values": {"electronic_permittivity": 11.57, "static_permittivity": 16.3, "refractive_index": 3.402, "birefringence": 0.14, "lowest_optical_vibration_at_Γ_in_cm⁻¹": 234, "highest_vibration_at_Γ_without_the_longitudinal_shift_in_cm⁻¹": 644, "highest_vibration_at_Γ_with_the_longitudinal_shift_in_cm⁻¹": 667}, "notes_on_the_results": {"notes": ["Electronic permittivity ε∞, with the ions held: 11.26 in the plane of a and b and 12.21 along c, with a mean of 11.57. Well below the gap and above the vibrations, the mean gives a refractive index of 3.402, and the birefringence is 0.140, with the higher index for a field along c. In PBEsol, whose gaps are usually too narrow, the least direct gap is only 1.43 eV, so the index and the figures that follow from it may be too large. In our tests r²SCAN's ε∞ was 7% above measurement in GaAs, but 29% in Cu₂O, whose band edge has d states.", "Born charges in e, as means over directions: Cr +2.95, O −1.97 (principal values −2.85, −2.31 and −0.74).", "Static permittivity, with the ions free and the cell held: 15.3 in the plane of a and b and 18.3 along c, with a mean of 16.3. Of the 4.73 that the ions add to the mean, 2.01 comes from the vibration at 513 cm⁻¹ (kinetic energy 81% O and 19% Cr), 1.47 from that at 536 cm⁻¹ (85% O and 15% Cr) and 0.62 from that at 626 cm⁻¹ (89% O and 11% Cr). The lowest vibration that adds 0.1 or more is at 386 cm⁻¹ (83% O and 17% Cr), and adds 0.57. The polar vibrations' mean frequency, weighted by what each adds and taken over inverse squares, is 506 cm⁻¹.", "Optical vibrations at Γ, without the longitudinal shift, run from 234 to 644 cm⁻¹, and number 27. The lowest one's kinetic energy is 85% Cr and 15% O, and the highest one's 99% O. With the field that a long polar wave brings, the highest frequency in any direction is 667 cm⁻¹, and that vibration's kinetic energy is 79% O and 21% Cr."], "on_the_method": {"caveats": ["In PBEsol, whose gaps are usually too narrow, the least direct gap is only 1.43 eV, so the index and the figures that follow from it may be too large."]}}, "run_times": {"this_calculation": ["Our DFT code, PBEsol DFPT Γ-point phonons, permittivity and Born charges with their ground state (10 atoms, 245 k-points, 384-point k-mesh for the field's response in a reduced basis, spin-polarised): 2.8 min on 16 vCPUs (Intel Xeon)."]}}